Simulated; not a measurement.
{"formula": "MgFeV(P2O7)2", "space_group": "P1", "property": "electric field gradients and quadrupole couplings", "method": {"name": "r²SCAN+U (U = 2.5 eV on Fe and 1 eV on V)", "program": "dft", "known_error": "In our tests on 74 crystals, none a known magnet or with a U, 83 quadrupole couplings lay typically 10% from the measured ones, but small ones can be far off, and in four salts with nearly degenerate d orbitals Fe's Mössbauer splittings were mostly 1.6 to 3 times too large."}, "notes": ["The gradients are for atoms at rest. Vzz is the tensor's principal value of largest size. A coupling is the size of eQVzz/h, for the isotope's tabulated quadrupole moment Q (Stone, IAEA, INDC(NDS)-0833, 2021). A site's number counts its element's sites in the structure's order.", "The gradients are those of the magnetic state, whose order, uneven filling of the orbitals or slight distortion can give a site a gradient or an asymmetry that the structure's symmetry forbids. Where it makes a site's atoms differ, the largest is given. An NQR line leaves out the hyperfine field of that order, which would split it.", "The remaining notes are on the crystal's structure and ground state.", "In our tests on oxides, the gap in r²SCAN with a U missed measured ones by 0.5 eV on average, and was about as often too wide as too narrow.", "r²SCAN+U can choose the wrong magnetic order, or give one to a crystal that really has none."], "caution": "Some of these results are doubtful; see the notes after them.", "values": {"sites": {"Mg": {"Vzz_1e21_V_per_m2": -1.84, "asymmetry": 0.83, "isotope": "25Mg", "quadrupole_coupling_size_MHz": 8.87, "highest_NQR_line_MHz": 2.41}, "Fe": {"Vzz_1e21_V_per_m2": -3.31, "asymmetry": 0.58}, "V": {"Vzz_1e21_V_per_m2": 7.82, "asymmetry": 0.72, "Vzz_axis": "at 80° to its shortest bond (to O)", "isotope": "51V", "quadrupole_coupling_size_MHz": 9.84, "highest_NQR_line_MHz": 1.99}, "P1": {"Vzz_1e21_V_per_m2": 6.15, "asymmetry": 0.37}, "P2": {"Vzz_1e21_V_per_m2": 7.28, "asymmetry": 0.09}, "P3": {"Vzz_1e21_V_per_m2": 4.08, "asymmetry": 0.57}, "P4": {"Vzz_1e21_V_per_m2": 6.85, "asymmetry": 0.36}, "O1": {"Vzz_1e21_V_per_m2": 8.68, "asymmetry": 0.22, "isotope": "17O", "quadrupole_coupling_size_MHz": 5.37, "highest_NQR_line_MHz": 1.6}, "O2": {"Vzz_1e21_V_per_m2": 9.26, "asymmetry": 0.26, "isotope": "17O", "quadrupole_coupling_size_MHz": 5.73, "highest_NQR_line_MHz": 1.7}, "O3": {"Vzz_1e21_V_per_m2": 9.53, "asymmetry": 0.13, "isotope": "17O", "quadrupole_coupling_size_MHz": 5.9, "highest_NQR_line_MHz": 1.76}, "O4": {"Vzz_1e21_V_per_m2": 8.64, "asymmetry": 0.66, "isotope": "17O", "quadrupole_coupling_size_MHz": 5.35, "highest_NQR_line_MHz": 1.5}, "O5": {"Vzz_1e21_V_per_m2": 9.58, "asymmetry": 0.09, "isotope": "17O", "quadrupole_coupling_size_MHz": 5.93, "highest_NQR_line_MHz": 1.78}, "O6": {"Vzz_1e21_V_per_m2": 9.32, "asymmetry": 0.23, "isotope": "17O", "quadrupole_coupling_size_MHz": 5.77, "highest_NQR_line_MHz": 1.71}, "O7": {"Vzz_1e21_V_per_m2": 8.33, "asymmetry": 0.69, "isotope": "17O", "quadrupole_coupling_size_MHz": 5.16, "highest_NQR_line_MHz": 1.44}, "O8": {"Vzz_1e21_V_per_m2": 9.62, "asymmetry": 0.25, "isotope": "17O", "quadrupole_coupling_size_MHz": 5.95, "highest_NQR_line_MHz": 1.76}, "O9": {"Vzz_1e21_V_per_m2": 13.8, "asymmetry": 0.4, "isotope": "17O", "quadrupole_coupling_size_MHz": 8.57, "highest_NQR_line_MHz": 2.5}, "O10": {"Vzz_1e21_V_per_m2": 9.21, "asymmetry": 0.59, "isotope": "17O", "quadrupole_coupling_size_MHz": 5.7, "highest_NQR_line_MHz": 1.61}, "O11": {"Vzz_1e21_V_per_m2": 8.81, "asymmetry": 0.66, "isotope": "17O", "quadrupole_coupling_size_MHz": 5.45, "highest_NQR_line_MHz": 1.53}, "O12": {"Vzz_1e21_V_per_m2": 9.94, "asymmetry": 0.14, "isotope": "17O", "quadrupole_coupling_size_MHz": 6.15, "highest_NQR_line_MHz": 1.84}, "O13": {"Vzz_1e21_V_per_m2": 9.51, "asymmetry": 0.53, "isotope": "17O", "quadrupole_coupling_size_MHz": 5.89, "highest_NQR_line_MHz": 1.68}, "O14": {"Vzz_1e21_V_per_m2": 10.9, "asymmetry": 0.93, "isotope": "17O", "quadrupole_coupling_size_MHz": 6.74, "highest_NQR_line_MHz": 1.8}}}, "structure": {"cell": {"a": 4.849, "b": 6.981, "c": 8.017, "alpha": 91.5, "beta": 90.49, "gamma": 112.46}, "sites": [["Mg", "1a", -0.1758, -0.0242, 0.0025], ["Fe", "1a", 0.5921, 0.9026, 0.4], ["V", "1a", 0.1623, 0.4607, 0.8789], ["P", "1a", -0.0253, 0.654, 0.2114], ["P", "1a", 0.2035, 0.1151, 0.6076], ["P", "1a", 0.5525, 0.2412, 0.0983], ["P", "1a", 0.7931, 0.7078, 0.7095], ["O", "1a", 0.1275, 0.6504, 0.0474], ["O", "1a", 0.1827, 0.6914, 0.3583], ["O", "1a", 0.2898, 0.3178, 0.7048], ["O", "1a", 0.2508, 0.2448, 0.0472], ["O", "1a", 0.467, 0.0583, 0.5681], ["O", "1a", 0.5314, 0.0464, 0.1869], ["O", "1a", 0.592, 0.6909, 0.861], ["O", "1a", 0.6475, 0.6966, 0.5419], ["O", "1a", 0.7135, 0.4284, 0.2262], ["O", "1a", 0.7459, 0.2461, 0.946], ["O", "1a", 0.8148, 0.8045, 0.2011], ["O", "1a", 0.9826, 0.581, 0.7164], ["O", "1a", 1.0033, 0.0952, 0.458], ["O", "1a", 1.0117, 0.951, 0.7489]], "relaxed_in": "r²SCAN+U (U = 2.5 eV on Fe and 1 eV on V)", "starting_structure": "a calculated one from the Alexandria database"}, "ground_state": {"method": "r²SCAN+U", "program": "dft", "energy_above_hull_meV_per_atom": 37, "magnetic_order": "antiferromagnetic"}, "notes_on_the_results": {"notes": ["By Löwdin's projections, V's d orbitals hold 3.15 electrons, and dxy + dx²−y² − (dxz + dyz)/2 − dz² is +0.34, with z along the axis of Vzz. These counts move charge from anions to cations, so they compare only between sites with like neighbours, and to about 0.03 electron. A positive imbalance makes Vzz more positive, but uneven p orbitals, which aren't counted, often outweigh it.", "Where the asymmetry is near 1, Vzz's sign and axis say little.", "The remaining notes are on the crystal's structure and ground state.", "The crystal's relaxation moved far from the starting structure.", "The electrons with a U may settle in several states, and this is the lowest that a search found in this cell."]}, "run_times": {"this_property": ["r²SCAN+U single point with electric field gradients (42 atoms, 90 k-points, spin-polarised): 2.7 min on 16 vCPUs (AMD EPYC).", "r²SCAN+U single point (42 atoms, 90 k-points, spin-polarised): 4.8 min on 16 vCPUs (AMD EPYC).", "Together these used 2.0 vCPU-hours."]}}